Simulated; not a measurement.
{"formula": "ZrAu6In", "space_group": "C2/m", "property": "relaxed structure and formation energy", "method": {"name": "r²SCAN", "program": "our DFT code", "known_error": "On alloys and other crystals with few anions or none in our tests, it missed measured formation enthalpies by 0.05 eV per atom and volumes by 1.5% on average. Its competing phases and elements may have used any of our builds. Put on one zero, their energies agreed within 0.13 meV per atom in nine of ten, but about one magnetic run in fifty ended in another state."}, "notes": ["A learned potential took the relaxation's first steps, and DFT finished it. No distortion of lower symmetry was looked for, except any that an order of spins or orbitals brings, so the crystal may be unstable against one.", "The values with spin–orbit coupling rest on a further run, with no atom moved. All the others leave it out. In our tests on six compounds, our DFT code and VASP differed by 0.01 eV per atom on average in the coupling's effect on the formation energy.", "The hull is built from a list of measured and predicted phases of these elements, in the same method. Most of those were relaxed by a learned potential and then loosely by DFT, which in a few left the potential's cell as it was.", "In our tests the cohesive energies of 22 transition metals missed by 0.4 eV per atom on average, and a compound carries its elements' errors in proportion.", "The states at the Fermi level are averaged over about 0.1 eV.", "A label such as Au1 counts that element's sites, in the structure's order.", "The formation energy is relative to ω-Zr (lower in r²SCAN than its usual form), fcc Au and tetragonal In.", "Our list of phases has no other structure of this formula, so none was compared."], "values": {"formation_energy_eV_per_atom": -0.33, "energy_above_hull_meV_per_atom": 31, "cohesive_energy_eV_per_atom": 3.91, "band_gap_eV": 0.0, "states_at_fermi_level_per_eV_per_atom": 0.23, "unenhanced_sommerfeld_coefficient_mJ_per_K2_per_mol_of_atoms": 0.54, "density_g_per_cm3": 15.72, "volume_Å3_per_atom": 18.33, "magnetic_order": "none", "formation_energy_with_spin_orbit_eV_per_atom": -0.342, "band_gap_with_spin_orbit_eV": 0.0, "states_at_fermi_level_with_spin_orbit_per_eV_per_atom": 0.23, "dimensions_of_bonding": 3, "is_polar": false, "nearest_neighbours_Å": {"Au–Au": 2.89, "Zr–Au": 2.91, "Au–In": 2.92}, "neighbours": {"Zr": "12 Au at 2.91 to 2.96 Å [cuboctahedron]", "Au1": "1 Zr at 2.91 Å, 3 In (1 at 2.92 and 2 at 3.00 Å) and 8 Au at 2.93 to 3.01 Å [cuboctahedron]", "Au2": "8 Au at 2.89 to 3.01 Å, 3 Zr (1 at 2.93 and 2 at 2.95 Å) and 1 In at 3.00 Å [cuboctahedron]", "Au3": "8 Au at 2.89 to 3.01 Å, 2 Zr at 2.96 Å and 2 In at 2.97 Å [cuboctahedron]", "In": "12 Au (2 at 2.92, 4 at 2.97 and 6 at 3.00 Å) [cuboctahedron]"}, "lowest_mixture_of_other_formulas": [{"formula": "ZrAu4", "space_group": "Pnma", "share_of_atoms": 0.625, "formation_energy_eV_per_atom": -0.464, "structure_is_from": "the Materials Project"}, {"formula": "Au10In3", "space_group": "P6_3/m", "share_of_atoms": 0.232, "formation_energy_eV_per_atom": -0.131, "structure_is_from": "the Materials Project"}, {"formula": "AuIn", "space_group": "Cmcm", "share_of_atoms": 0.143, "formation_energy_eV_per_atom": -0.28, "structure_is_from": "our own calculations"}], "energy_above_that_mixture_meV_per_atom": 31}, "structure": {"cell": {"a": 9.257, "b": 4.248, "c": 8.279, "beta": 115.75}, "sites": [["Zr", "2a", 0, 0, 0], ["Au", "4i", 0.2462, 0, 0.3693], ["Au", "4i", 0.2545, 0, 0.8799], ["Au", "4i", 0.4987, 0, 0.7509], ["In", "2c", 0, 0, 0.5]], "relaxed_in": "r²SCAN", "before_relaxation": {"source": "a calculated one from the Alexandria database", "space_group": "C2/m", "cell": {"a": 9.344, "b": 4.295, "c": 8.375, "beta": 116.15}, "sites": [["Zr", "2a", 0, 0, 0], ["Au", "4i", 0.2463, 0, 0.3702], ["Au", "4i", 0.2546, 0, 0.8794], ["Au", "4i", 0.4995, 0, 0.7521], ["In", "2c", 0, 0, 0.5]]}}, "notes_on_the_results": {"notes": ["No lower state came from starting with parallel or opposed spins."]}, "run_times": {"relaxation_and_ground_state": ["The learned potential PET-MAD, first guess at the structure, which DFT may not use (8 atoms): 12 s on 4 vCPUs (AMD EPYC).", "Our DFT code, r²SCAN single point, 7 runs (8 atoms): from 11 s (240 k-points, light settings) to 22 s (240 k-points, spin-polarised, light settings) on 4 vCPUs (AMD EPYC), summing to 1.9 min.", "Our DFT code, r²SCAN single point, 5 runs: from 11 s (8 atoms, 576 k-points) to 24 s (16 atoms, 120 k-points, spin-polarised, light settings) on 16 vCPUs (AMD EPYC), summing to 84 s.", "Our DFT code, r²SCAN relaxation (8 atoms, 288 k-points, 6 steps): 13 s on 16 vCPUs (AMD EPYC).", "Our DFT code, r²SCAN single point with band energies (8 atoms, 375 k-points, bands at 432 k-points): 17 s on 16 vCPUs (AMD EPYC).", "Our DFT code, r²SCAN single point with density of states (8 atoms, 144 k-points, 1,152-point k-mesh for the density of states): 13 s on 16 vCPUs (AMD EPYC).", "Our DFT code, r²SCAN+SOC single point with density of states (8 atoms, 144 k-points, 1,152-point k-mesh for the density of states): 42 s on 16 vCPUs (AMD EPYC).", "Together these used 53 vCPU-minutes."]}}